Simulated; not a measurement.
{"formula": "LaY2Ru2", "space_group": "P4/mbm", "property": "relaxed structure and formation energy", "method": {"name": "r²SCAN", "program": "dft", "known_error": "On alloys and other crystals with few anions or none in our tests, it missed measured formation enthalpies by 0.05 eV per atom and volumes by 1.5% on average. Its competing phases and elements may have used any of our builds. Put on one zero, their energies agreed within 0.13 meV per atom in nine of ten, but about one magnetic run in fifty ended in another state."}, "notes": ["A learned potential took the relaxation's first steps, and DFT finished it. No distortion of lower symmetry was looked for, except any that an order of spins or orbitals brings, so the crystal may be unstable against one.", "The hull is built from a list of measured and predicted phases of these elements, in the same method. Most of those were relaxed by a learned potential and then loosely by DFT, which in a few left the potential's cell as it was.", "In our tests the cohesive energies of 22 transition metals missed by 0.4 eV per atom on average, and a compound carries its elements' errors in proportion.", "The states at the Fermi level are averaged over about 0.1 eV.", "The formation energy is relative to double hcp La, hcp Y (ferromagnetic in r²SCAN, unlike the real metal; the moments lower that metal by about 40 meV per Y atom) and hcp Ru.", "Our list of phases has no other structure of this formula, so none was compared."], "values": {"formation_energy_eV_per_atom": -0.21, "energy_above_hull_meV_per_atom": 116, "cohesive_energy_eV_per_atom": 5.16, "band_gap_eV": 0.0, "states_at_fermi_level_per_eV_per_atom": 0.46, "unenhanced_sommerfeld_coefficient_mJ_per_K2_per_mol_of_atoms": 1.08, "density_g_per_cm3": 7.5, "volume_Å3_per_atom": 22.98, "magnetic_order": "none", "dimensions_of_bonding": 3, "is_polar": false, "nearest_neighbours_Å": {"Y–Ru": 2.89, "La–Ru": 3.04}, "neighbours": {"La": "4 Ru at 3.04 Å, 2 La at 3.53 Å and 8 Y at 3.57 Å", "Y": "6 Ru (2 at 2.89 and 4 at 3.00 Å), 3 Y (1 at 3.24 and 2 at 3.53 Å) and 4 La at 3.57 Å", "Ru": "6 Y (2 at 2.89 and 4 at 3.00 Å) and 2 La at 3.04 Å"}, "shortest_distances_of_other_pairs_Å": {"Ru–Ru": 3.53}, "lowest_mixture_of_other_formulas": [{"formula": "Y3Ru2", "space_group": "I4/mmm", "share_of_atoms": 0.625, "formation_energy_eV_per_atom": -0.331, "structure_is_by_analogy": true}, {"formula": "La2Ru", "space_group": "Pnma", "share_of_atoms": 0.3, "formation_energy_eV_per_atom": -0.319, "structure_is_from": "OQMD"}, {"formula": "YRu2", "space_group": "P6_3/mmc", "share_of_atoms": 0.075, "formation_energy_eV_per_atom": -0.314, "structure_is_from": "the Materials Project"}], "energy_above_that_mixture_meV_per_atom": 116}, "structure": {"cell": {"a": 8.063, "c": 3.534}, "sites": [["La", "2a", 0, 0, 0], ["Y", "4h", 0.1422, 0.6422, 0.5], ["Ru", "4g", 0.3424, 0.8424, 0]], "relaxed_in": "r²SCAN", "before_relaxation": {"source": "a calculated one from the Open Quantum Materials Database", "space_group": "P4/mbm", "cell": {"a": 8.094, "c": 3.546}, "sites": [["La", "2a", 0, 0, 0], ["Y", "4h", 0.143, 0.643, 0.5], ["Ru", "4g", 0.3441, 0.8441, 0]]}}, "notes_on_the_results": {"notes": ["No lower state came from starting with parallel or opposed spins."]}, "run_times": {"relaxation_and_ground_state": ["The learned potential PET-MAD, first guess at the structure, which DFT may not use (10 atoms): 14 s on 4 vCPUs (Intel Xeon).", "r²SCAN single point, 9 runs (10 atoms): from 7 s (126 k-points, light settings) to 22 s (400 k-points) on 4 vCPUs (AMD EPYC), summing to 2.2 min.", "r²SCAN single point, 3 runs (20 atoms, spin-polarised, light settings): from 11 s (72 k-points) to 16 s (80 k-points) on 16 vCPUs (AMD EPYC), summing to 40 s.", "r²SCAN relaxation (10 atoms, 192 k-points, 5 steps): 13 s on 16 vCPUs (AMD EPYC).", "r²SCAN single point with band energies (10 atoms, 192 k-points, bands at 118 k-points): 10 s on 16 vCPUs (AMD EPYC).", "Together these used 27 vCPU-minutes."]}}